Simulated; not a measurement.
{"title": "C₂H₅* + H* → C₂H₆(g), at a threefold atom at the trench's edge and the dimer atom that it bears (Ga–C₂H₅ and As–H) on GaAs(001)-β2(2×4)", "sort": "recombinative desorption", "process": "epitaxy on GaAs from the vapour, or its doping, pretreatment or contamination", "equation": "C₂H₅* + H* → C₂H₆(g)", "surface": "GaAs(001)-β2(2×4): two As dimers on top and one in a trench. It is clean but for the reacting site. The site is a threefold atom at the trench's edge and the dimer atom that it bears (Ga and As), of which the first bears C₂H₅ and the second H. In the equation, * marks a group on the surface.", "series": [{"series": "recombinative desorption, as the reaction changes (crystal: GaAs; face: (001)-β2(2×4); cover of the other sites: none; site: a threefold atom at the trench's edge and the dimer atom that it bears)", "what_changes": "the reaction", "here": "C₂H₅* + H* → C₂H₆(g), at a threefold atom at the trench's edge and the dimer atom that it bears (Ga–C₂H₅ and As–H)"}, {"series": "recombinative desorption, as the crystal changes (reaction: C₂H₅* + H* → C₂H₆(g); face: (001)-β2(2×4); cover of the other sites: none; site: a threefold atom at the trench's edge and the dimer atom that it bears)", "what_changes": "the crystal", "here": "GaAs, at a threefold atom at the trench's edge and the dimer atom that it bears (Ga–C₂H₅ and As–H)"}], "method": {"slab": "The slab has 7 atomic layers, and was built at the bulk's r²SCAN+rVV10 lattice constants. Its lowest two layers are held, as is the underside's ending of H on three dangling bonds in four. The top's reconstruction and cover were chosen, and weren't tested against others. For this record DFT relaxed all but the 56 held atoms of the slab's 132 (Ga₄₄As₅₆C₂H₃₀), in a periodic cell of 15.97 by 15.97 Å at 90° (2.55 nm²) that is 25 Å high.", "dft": "Plane-wave PAW DFT in our DFT code, with a cutoff of 510 eV (around which the plane waves fade out), the single k-point (0.25, 0.25), Gaussian smearing of 0.02 eV and a dipole correction. Each gas is one molecule in a box, at the same cutoff. Structures were converged on r²SCAN+rVV10's own forces, to 0.03 eV/Å unless a doubt says otherwise, by our optimiser, in which a learned potential only chooses the next point. Each energy is then a single point with a search for lower electronic states, magnetic ones included. The values in HSE06-D3(BJ), rev-vdW-DF2, RPBE and ωB97M-V are such single points on r²SCAN+rVV10's structures, and not those methods' own minima or saddles. RPBE has no dispersion term, so can put a state that dispersion binds, as it does a large adsorbed molecule, far too high.", "search": "Paths were searched with the potential PET-MAD (PET-MAD-S 1.6, learned from r²SCAN without spin), with D3(BJ) added. From 1 choice of reacting atoms it relaxed 107 poses with the bonds half made, tried to climb from 13 of them to saddles, and drove the bonds from 10 other starts, and found 10 paths, repeats included. 3 of the lowest paths were then tried in DFT. The record gives one that runs downhill from the gas if there is one, and otherwise the lowest, preferring those without side reactions. Each saddle has a negative curvature in DFT, and was followed down on both sides. A lower path, or another reaction altogether, may exist.", "zero_point_terms": "They are harmonic, from the vibrations of 14 atoms at and around the reacting bonds, with all the others held. Each is for r²SCAN+rVV10's own states, and needn't suit a method whose value is between others."}, "known_errors": ["This sort of step missed our check against measurements. Against 6 measured barriers to the desorption of H₂ from Si, Ge and diamond, and of HCl and HBr from Ge, with zero-point terms added and the lowest of our mechanisms for each, r²SCAN+rVV10 was off by 0.33 eV on average (15% of their mean size), and too high in 4. On the same structures the error was 0.34 eV (15%) in HSE06-D3(BJ), 0.43 eV (19%) in rev-vdW-DF2, 0.49 eV (21%) in RPBE. Of 8 differences over 0.3 eV between those cases, r²SCAN+rVV10 had the right sign in 8, and was off by 0.63 eV (39%) on average. Most of the references rest on desorption peaks with an assumed prefactor, and are uncertain by about 15%. The largest misses, on diamond, are each for one mechanism. ", "In 94 random steps of this kind, a second search with two to four times the tries found a path more than 0.1 eV lower, or one with no barrier, in 6, where barriers averaged 1.0 eV. Six slower ones hadn't ended, and neither search can find a mechanism that wasn't among its routes.", "On our structures, mostly of non-metals, VASP's single points repeated 133 of r²SCAN+rVV10's barriers to 0.008 eV on average (1% of their mean size), and 159 reaction energies to 0.012 eV (1%). A finer k-mesh moved such values by under 0.01 eV on average (under 1%), and by 0.17 eV at most.", "Energies are electronic ones, extrapolated to no smearing, with no zero-point, thermal or entropy terms and no spin–orbit coupling. They hold for this slab and coverage, and the slab's size wasn't varied for this case."], "doubts": ["Some of these results are doubtful; see the notes after them."], "reacting_bonds": {"site_and_mechanism": "the two groups join and leave", "bonds_to_form": ["C126–H125"], "bonds_to_break": ["Ga14–C126", "As4–H125"]}, "outcome": "One saddle was found on the path.", "values": [{"quantity": "barrier", "definition": "The energy of the saddle less that of the surface before the step. The path itself starts 0.76 eV above the latter, and no barrier between those two was calculated.", "eV": {"r²SCAN+rVV10": 1.69, "HSE06-D3(BJ)": 1.79, "rev-vdW-DF2": 1.58, "RPBE": 1.61, "ωB97M-V": 2.03}, "agreement": "The slab's 4 methods with dispersion span 0.45 eV, or 27% of r²SCAN+rVV10's value.", "zero_point_term_to_add_eV": {"r²SCAN+rVV10": -0.08}}, {"quantity": "reverse barrier", "definition": "The energy of the saddle less that of the path's end.", "eV": {"r²SCAN+rVV10": 1.92, "HSE06-D3(BJ)": 2.0, "rev-vdW-DF2": 1.95, "RPBE": 2.05, "ωB97M-V": 2.2}, "agreement": "The slab's 4 methods with dispersion span 0.28 eV, or 15% of r²SCAN+rVV10's value.", "zero_point_term_to_add_eV": {"r²SCAN+rVV10": -0.15}}, {"quantity": "reaction energy", "definition": "The energy of the products apart less that of the surface before the step. It's negative where the step releases energy. The surface after is the lowest of 2 relaxed forms.", "eV": {"r²SCAN+rVV10": 0.08, "HSE06-D3(BJ)": 0.18, "rev-vdW-DF2": -0.11, "RPBE": -0.63, "ωB97M-V": 0.2}, "agreement": "The slab's 4 methods with dispersion disagree on the sign, and span 0.31 eV. RPBE, without dispersion, has the opposite sign to r²SCAN+rVV10.", "zero_point_term_to_add_eV": {"r²SCAN+rVV10": 0.06}}, {"quantity": "reaction energy before anything leaves", "definition": "The energy of the path's end less that of the surface before the step.", "eV": {"r²SCAN+rVV10": -0.23, "HSE06-D3(BJ)": -0.21, "rev-vdW-DF2": -0.38, "RPBE": -0.44, "ωB97M-V": -0.17}, "agreement": "The slab's 4 methods with dispersion agree on the sign, and span 0.21 eV, or 91% of r²SCAN+rVV10's value. RPBE, without dispersion, has the same sign as r²SCAN+rVV10.", "zero_point_term_to_add_eV": {"r²SCAN+rVV10": 0.08}}, {"quantity": "desorption energy of what leaves", "definition": "The energy of the products apart less that of the path's end. It includes the surface's relaxation afterwards, and no barrier to it was searched for.", "eV": {"r²SCAN+rVV10": 0.31, "HSE06-D3(BJ)": 0.38, "rev-vdW-DF2": 0.26, "RPBE": -0.18, "ωB97M-V": 0.37}, "agreement": "The slab's 4 methods with dispersion agree on the sign, and span 0.12 eV, or 39% of r²SCAN+rVV10's value. RPBE, without dispersion, has the opposite sign to r²SCAN+rVV10.", "zero_point_term_to_add_eV": {"r²SCAN+rVV10": -0.02}}], "rate_constants": {"about": "log₁₀ of rates in s⁻¹ over one saddle at one site, by harmonic transition-state theory. Each takes its method's energies, and r²SCAN+rVV10's quantum vibrations of the atoms that the zero-point terms cover, with those under 50 cm⁻¹ raised to that. The spread is that of the methods with dispersion. It isn't the whole error, since tunnelling, other paths, anharmonic motion and the other atoms' entropy are left out. None is given where a barrier is too low for the theory, or from a molecule that the method binds by under 3kT. They haven't been checked against measurements, and aren't rates of growth or etching.", "tables": [{"of": "From the surface before the step over the saddle.", "rates": [{"celsius": 400, "log10_per_second": {"r²SCAN+rVV10": 0.9, "HSE06-D3(BJ)": 0.2, "rev-vdW-DF2": 1.8, "RPBE": 1.5, "ωB97M-V": -1.6}, "spread_in_decades": 3.4}, {"celsius": 550, "log10_per_second": {"r²SCAN+rVV10": 3.2, "HSE06-D3(BJ)": 2.5, "rev-vdW-DF2": 3.8, "RPBE": 3.6, "ωB97M-V": 1.1}, "spread_in_decades": 2.7}, {"celsius": 700, "log10_per_second": {"r²SCAN+rVV10": 4.7, "HSE06-D3(BJ)": 4.2, "rev-vdW-DF2": 5.3, "RPBE": 5.1, "ωB97M-V": 2.9}, "spread_in_decades": 2.4}]}, {"of": "Backwards from the path's end over the saddle. The molecule can desorb instead, so this doesn't rank gases by how readily they react.", "rates": [{"celsius": 400, "log10_per_second": {"r²SCAN+rVV10": -1.7, "HSE06-D3(BJ)": -2.3, "rev-vdW-DF2": -2.0, "RPBE": null, "ωB97M-V": -3.9}, "spread_in_decades": 2.2}, {"celsius": 550, "log10_per_second": {"r²SCAN+rVV10": 0.7, "HSE06-D3(BJ)": 0.2, "rev-vdW-DF2": 0.5, "RPBE": null, "ωB97M-V": -1.0}, "spread_in_decades": 1.7}, {"celsius": 700, "log10_per_second": {"r²SCAN+rVV10": 2.4, "HSE06-D3(BJ)": 2.0, "rev-vdW-DF2": null, "RPBE": null, "ωB97M-V": 0.9}}]}]}, "states": {"about": "All of these are r²SCAN+rVV10's, unless a key names another method. An atom's number is its place in the cell, and a bonded neighbour is any atom within about 1.3 times the sum of the covalent radii, which at a saddle can be a mere contact. Energies count from the surface before the step, with any arriving gas far away. An imaginary wavenumber is from DFT's curvature along a direction that the optimiser's model gave, so its size is a lower limit. Bader's charges are left out where their basins were doubtful, and on a slab with covalent bonds between like atoms, where their signs can mislead. Löwdin's are on another scale, and are too positive by the electrons that their orbitals miss, as their mean shows. A slab's gap and edges are those of the whole thin slab at its k-points, surface states and underside included, so they aren't the material's own. Those points omit Γ, so they can overstate even the slab's gap, and serve only to compare states. Where a molecule has no bound empty level, its LUMO is a state of its box. The dipole is the whole cell's, and is positive where its positive end is on top.", "in_order": [{"state": "the surface before the step", "is": "a minimum", "energy_eV": 0.0, "lengths_Å": {"C126–H125": 3.99, "Ga14–C126": 1.97, "As4–H125": 1.51}, "bonded_neighbours_Å": {"As4": "H125 1.51, As6 2.49, Ga13 2.50, Ga14 2.51", "Ga14": "C126 1.97, As31 2.46, As27 2.51, As4 2.51", "H125": "As4 1.51", "C126": "H131 1.09, H132 1.09, C127 1.52, Ga14 1.97"}, "loewdin_charges_e": {"As4": 0.15, "Ga14": 0.29, "H125": 0.04, "C126": -0.51, "mean of all atoms": 0.03}, "gap_eV": {"r²SCAN+rVV10": 1.56, "HSE06-D3(BJ)": 2.0}, "band_edges_from_the_vacuum_eV": {"r²SCAN+rVV10": {"highest_filled": -5.16, "lowest_empty": -3.6}, "HSE06-D3(BJ)": {"highest_filled": -5.38, "lowest_empty": -3.38}}, "dipole_e_Å": -0.58}, {"state": "the path's start", "is": "a minimum", "energy_eV": 0.76, "lengths_Å": {"C126–H125": 3.14, "Ga14–C126": 1.96, "As4–H125": 1.57}, "other_bonds_since_the_reactants": "Ga14–H125 formed, and As4–Ga14 parted"}, {"state": "the saddle", "is": "a saddle", "energy_eV": 1.69, "lengths_Å": {"C126–H125": 1.62, "Ga14–C126": 2.15, "As4–H125": 1.81}, "angles_deg": {"Ga14–C126–H125": 52, "As4–H125–C126": 177}, "imaginary_wavenumber_per_cm": 1143, "bonded_neighbours_Å": {"As4": "H125 1.81, As6 2.50, Ga13 2.52, Ga14 2.64", "Ga14": "H125 1.72, C126 2.15, As31 2.40, As27 2.45, As4 2.64", "H125": "Ga14 1.72, As4 1.81", "C126": "H132 1.10, H131 1.10, C127 1.52, Ga14 2.15"}, "loewdin_charges_e": {"As4": -0.09, "Ga14": 0.29, "H125": 0.17, "C126": -0.48, "mean of all atoms": 0.03}, "gap_eV": {"r²SCAN+rVV10": 1.6, "HSE06-D3(BJ)": 2.03}, "dipole_e_Å": -0.71}, {"state": "the path's end", "is": "a minimum", "energy_eV": -0.23, "lengths_Å": {"C126–H125": 1.1, "Ga14–C126": 3.21, "As4–H125": 3.58}, "bonded_neighbours_Å": {"As4": "Ga14 2.39, Ga13 2.52, As6 2.51", "Ga14": "As4 2.39, As31 2.41, As27 2.46", "H125": "C126 1.10", "C126": "H132 1.09, H131 1.10, H125 1.10, C127 1.52"}, "loewdin_charges_e": {"As4": -0.04, "Ga14": 0.22, "H125": 0.18, "C126": -0.43, "mean of all atoms": 0.03}, "gap_eV": {"r²SCAN+rVV10": 1.58, "HSE06-D3(BJ)": 2.02}, "dipole_e_Å": -0.78}, {"state": "the surface after the step", "is": "a minimum", "bonded_neighbours_Å": {"As4": "Ga14 2.39, Ga13 2.52, As6 2.51", "Ga14": "As4 2.39, As31 2.41, As27 2.46"}, "loewdin_charges_e": {"As4": -0.03, "Ga14": 0.23, "mean of all atoms": 0.03}, "gap_eV": {"r²SCAN+rVV10": 1.58, "HSE06-D3(BJ)": 2.01}, "band_edges_from_the_vacuum_eV": {"r²SCAN+rVV10": {"highest_filled": -5.35, "lowest_empty": -3.77}, "HSE06-D3(BJ)": {"highest_filled": -5.57, "lowest_empty": -3.55}}, "dipole_e_Å": -0.85}, {"state": "the leaving gas", "is": "a molecule of C₂H₆", "lengths_Å": {"C126–H125": 1.09}, "bonded_neighbours_Å": {"H125": "C126 1.09", "C126": "H132 1.09, H131 1.09, H125 1.09, C127 1.52"}, "loewdin_charges_e": {"H125": 0.2, "C126": -0.44, "mean of all atoms": 0.04}, "homo_lumo_gap_eV": {"r²SCAN+rVV10": 8.37, "HSE06-D3(BJ)": 8.78}}]}, "structures": {"about": "Positions in Å of the reacting groups and the atoms that hold them, with the vacuum along +z. The slab is periodic in its plane, so two bonded atoms may be printed a cell apart. The minima and saddles are r²SCAN+rVV10's.", "the path's start": "As4 7.86 6.84 15.71; As6 7.95 9.34 15.64; Ga13 5.97 6.24 14.16; Ga14 10.45 6.03 13.89; As27 10.09 3.92 12.70; As31 10.15 7.96 12.44; H125 8.77 6.57 14.46; C126 11.73 6.02 15.37; C127 11.70 4.73 16.17; H128 12.44 4.75 16.98; H129 10.72 4.55 16.62; H130 11.95 3.87 15.54; H131 12.71 6.20 14.92; H132 11.51 6.89 15.99", "the saddle": "As4 7.97 6.78 15.61; As6 8.03 9.28 15.64; Ga13 6.07 6.17 14.06; Ga14 9.85 6.12 13.88; As27 10.06 3.96 12.74; As31 10.13 8.01 12.42; H125 9.74 6.43 15.57; C126 11.33 6.12 15.44; C127 11.46 4.79 16.17; H128 12.30 4.80 16.86; H129 10.56 4.55 16.74; H130 11.64 3.98 15.46; H131 12.16 6.29 14.74; H132 11.36 6.98 16.12", "the path's end": "As4 8.04 6.71 15.61; As6 8.03 9.22 15.62; Ga13 6.09 6.19 14.11; Ga14 9.50 6.13 13.81; As27 10.08 3.98 12.76; As31 10.14 7.99 12.42; H125 11.61 6.88 15.54; C126 12.33 6.09 15.33; C127 12.07 4.85 16.17; H128 12.78 4.06 15.93; H129 12.15 5.07 17.24; H130 11.06 4.45 16.00; H131 12.29 5.86 14.26; H132 13.32 6.50 15.52"}, "notes_on_the_results": {"doubts": ["As relaxed, the path's start differs from the surface as it was built and described: it has lost 1 As–Ga bond.", "The path's start lies 0.76 eV above the surface before the step. No path up to it was converged, so a higher saddle may lie there."]}, "run_times": ["relaxations with the learned potential PET-MAD and D3(BJ) (132 atoms): 42 s on 8 vCPUs (AMD EPYC).", "search for the step's paths with the learned potential PET-MAD and D3(BJ) (132 atoms): 2,916 s on 16 vCPUs (AMD EPYC).", "r²SCAN+rVV10 relaxation in our DFT code, with the learned potential PET-MAD choosing the steps, 3 runs (124 to 132 atoms): 92 to 178 s each on 16 vCPUs (AMD EPYC).", "r²SCAN+rVV10 single point in our DFT code, with a search for lower electronic states, 7 runs (124 to 132 atoms): 237 to 1,270 s each on 16 vCPUs (AMD EPYC, Intel Xeon).", "r²SCAN+rVV10 search for saddles and their ends in our DFT code, with the learned potential PET-MAD choosing the steps (132 atoms): 6,970 s on 16 vCPUs (Intel Xeon).", "r²SCAN+rVV10 relaxation of a molecule in our DFT code, with the learned potential PET-MAD choosing the steps (8 atoms): 16 s on 8 vCPUs (AMD EPYC).", "r²SCAN+rVV10 single point of a molecule in our DFT code, with a search for lower electronic states (8 atoms): 16 s on 8 vCPUs (AMD EPYC).", "rev-vdW-DF2 single point of a molecule in our DFT code, with a search for lower electronic states (8 atoms): 14 s on 8 vCPUs (AMD EPYC).", "RPBE single point of a molecule in our DFT code, with a search for lower electronic states (8 atoms): 9 s on 8 vCPUs (AMD EPYC).", "HSE06-D3(BJ) single point of a molecule in our DFT code, with a search for lower electronic states (8 atoms): 15 s on 8 vCPUs (AMD EPYC).", "ωB97M-V single point of a molecule in our DFT code, with a search for lower electronic states (8 atoms): 41 s on 8 vCPUs (AMD EPYC).", "rev-vdW-DF2 single point in our DFT code, with a search for lower electronic states (132 atoms): 365 s on 16 vCPUs (Intel Xeon).", "RPBE single point in our DFT code, with a search for lower electronic states (132 atoms): 133 s on 16 vCPUs (AMD EPYC).", "HSE06-D3(BJ) single point in our DFT code, with a search for lower electronic states (132 atoms): 39 s on one H100.", "ωB97M-V single point in our DFT code, with a search for lower electronic states (132 atoms): 116 s on one H100.", "rev-vdW-DF2 single points on 3 structures in our DFT code, with a search for lower electronic states (132 atoms): 625 s on 16 vCPUs (Intel Xeon).", "RPBE single points on 3 structures in our DFT code, with a search for lower electronic states (132 atoms): 480 s on 16 vCPUs (AMD EPYC).", "HSE06-D3(BJ) single points on 3 structures in our DFT code, with a search for lower electronic states (132 atoms): 118 s on one H100.", "ωB97M-V single points on 3 structures in our DFT code, with a search for lower electronic states (132 atoms): 322 s on one H100.", "r²SCAN+rVV10 force constants by finite differences in our DFT code, 4 runs (124 to 132 atoms): 1,037 to 3,404 s each on 16 vCPUs (AMD EPYC, Intel Xeon).", "r²SCAN+rVV10 force constants by finite differences in our DFT code (8 atoms): 115 s on 8 vCPUs (AMD EPYC)."]}